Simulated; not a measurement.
{"formula": "MgTiAuIn", "space_group": "P4mm", "property": "orbital make-up of the electronic states", "method": {"name": "r²SCAN, with Löwdin's projections of the states", "program": "our DFT code", "known_error": "In our tests on 61 crystals, our DFT code and VASP agreed within 0.05 eV on a centre and 1 point on a share nine times in ten, but another choice of orbitals often changes a share by 10 to 60% of itself, and typically moves a centre by 0.1 eV, or by 0.3 for an early metal's d and 0.7 for a metal's p."}, "notes": ["Our DFT code projects the states on free atoms' orbitals, made orthogonal by Löwdin's method, and our own script averages over energy, so counts and shares are approximate.", "A shell's centre is the mean energy of the middle 80% of its filled states, over all its element's atoms, and its marks are the means around their 10% and 90% points. Its count includes its share of the bonds, so a formally empty shell has one too.", "Energies are from the Fermi level, and states are counted down to −12 eV, or −17 for Ti 3d, In 5s and In 5p. A shell may have gaps between its marks, so its centre is a mean and needn't be a level. Weight in a distant band can pull a mark far out, and the centre too.", "Densities of states are of both spins, and are converged to about 5%, except beside narrow peaks and in dips. Those at the Fermi level are averaged over about 0.1 eV, so beside a steep edge they take in its tail.", "The rest of the states lies in shells that aren't named, such as most elements' outer s, or in no orbital, as between the atoms. Most metals' empty p shells aren't projected on, so their neighbours' counts and shares take in part of that weight.", "These states are calculated without spin–orbit coupling, which would split Au 5d and In 5p.", "The remaining notes are on the crystal's structure and ground state.", "r²SCAN can give a metal moments that are too large, or that the real one lacks, and can choose the wrong order."], "caution": "The crystal's structure or ground state is in some doubt; see the notes after the results.", "values": {"filled_shells": {"Ti 3d": {"electrons_per_atom": 2.9, "centre_eV": -1.66, "lower_mark_eV": -5.3, "upper_mark_eV": -0.3}, "Au 5d": {"electrons_per_atom": 9.7, "centre_eV": -5.35, "lower_mark_eV": -6.3, "upper_mark_eV": -4.0}, "In 5s": {"electrons_per_atom": 1.3, "centre_eV": -5.98, "lower_mark_eV": -8.7, "upper_mark_eV": -2.3}, "In 5p": {"electrons_per_atom": 2.7, "centre_eV": -3.09, "lower_mark_eV": -7.0, "upper_mark_eV": -0.8}}, "states_at_the_fermi_level_per_eV_per_atom": 0.37, "mean_states_per_eV_per_atom_in_ranges_from_the_fermi_level": {"−1.5 to 0 eV": 0.54, "−0.3 to 0 eV": 0.47, "0 to 0.3 eV": 0.4, "0 to 1.5 eV": 0.75}, "shares_at_the_fermi_level_percent": {"Ti 3d": 56, "In 5p": 16, "In 5s": 5, "Au 5d": 4, "the rest": 18}, "states_at_the_fermi_level_per_eV_per_atom_of_its_element": {"Ti 3d": 0.82, "Au 5d": 0.065, "In 5s": 0.079, "In 5p": 0.24}}, "structure": {"cell": {"a": 3.15, "c": 7.683}, "sites": [["Mg", "1a", 0, 0, 0], ["Ti", "1a", 0, 0, 0.441], ["Au", "1b", 0.5, 0.5, 0.2224], ["In", "1b", 0.5, 0.5, 0.708]], "relaxed_in": "r²SCAN", "starting_structure": "a calculated one from the Alexandria database"}, "ground_state": {"method": "r²SCAN", "program": "our DFT code", "energy_above_hull_meV_per_atom": 73, "magnetic_order": "antiferromagnetic", "kind_of_order_is_decided_in_this_method": false}, "notes_on_the_results": {"notes": ["Within 1.5 eV of the Fermi level the density of states, per eV and atom and averaged over about 0.1 eV, is highest (1.10) at the upper end of that range. Within 1.5 eV of the Fermi level it is lowest (0.36) at +0.05 eV.", "The remaining notes are on the crystal's structure and ground state.", "The magnetic order is undecided, since the lowest states are too close to rank with confidence.", "In its magnetic order, a distortion shifts atoms by up to 0.08 Å, which is averaged out in the structure that is given."]}, "run_times": {"this_property": ["Our DFT code, r²SCAN single point with density of states (16 atoms, 165 k-points, 1,134-point k-mesh for the density of states, spin-polarised): 3.3 min on 16 vCPUs (Intel Xeon)."]}}